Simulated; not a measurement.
{"formula": "Y6Mg23Si", "space_group": "Fm-3m", "property": "relaxed structure and formation energy", "method": {"name": "r²SCAN", "program": "dft", "known_error": "On alloys and other crystals with few anions or none in our tests, it missed measured formation enthalpies by 0.05 eV per atom and volumes by 1.5% on average. Its competing phases and elements may have used any of our builds. Put on one zero, their energies agreed within 0.13 meV per atom in nine of ten, but about one magnetic run in fifty ended in another state."}, "notes": ["A learned potential took the relaxation's first steps, and DFT finished it. No distortion of lower symmetry was looked for, except any that an order of spins or orbitals brings, so the crystal may be unstable against one.", "The hull is built from a list of measured and predicted phases of these elements, in the same method. Most of those were relaxed by a learned potential and then loosely by DFT, which in a few left the potential's cell as it was.", "In our tests the cohesive energies of 22 transition metals missed by 0.4 eV per atom on average, and a compound carries its elements' errors in proportion.", "The states at the Fermi level are averaged over about 0.1 eV.", "A label such as Mg1 counts that element's sites, in the structure's order.", "The formation energy is relative to hcp Y (ferromagnetic in r²SCAN, unlike the real metal; the moments lower that metal by about 40 meV per Y atom), hcp Mg and diamond Si.", "Our list of phases has no other structure of this formula, so none was compared."], "values": {"formation_energy_eV_per_atom": -0.149, "energy_above_hull_meV_per_atom": 0, "cohesive_energy_eV_per_atom": 2.44, "band_gap_eV": 0.0, "states_at_fermi_level_per_eV_per_atom": 0.53, "unenhanced_sommerfeld_coefficient_mJ_per_K2_per_mol_of_atoms": 1.24, "density_g_per_cm3": 2.55, "volume_Å3_per_atom": 24.35, "magnetic_order": "none", "dimensions_of_bonding": 3, "is_polar": false, "nearest_neighbours_Å": {"Y–Si": 2.85, "Mg–Mg": 2.92}, "neighbours": {"Y": "1 Si at 2.85 Å and 12 Mg (4 at 3.44, 4 at 3.55 and 4 at 3.65 Å)", "Mg1": "8 Mg at 3.00 Å [cube]", "Mg2": "8 Mg (4 at 2.92 and 4 at 3.13 Å) and 4 Y at 3.65 Å [icosahedron]", "Mg3": "10 Mg at 3.00 to 3.47 Å and 3 Y at 3.55 Å", "Mg4": "9 Mg (3 at 2.92, 3 at 3.15 and 3 at 3.28 Å) and 3 Y at 3.44 Å [icosahedron]", "Si": "6 Y at 2.85 Å [octahedron]"}, "lowest_mixture_of_other_formulas": [{"formula": "Y2Mg7", "space_group": "Cmcm", "share_of_atoms": 0.75, "formation_energy_eV_per_atom": -0.092, "structure_is_by_analogy": true}, {"formula": "Mg", "share_of_atoms": 0.167}, {"formula": "Y2MgSi2", "space_group": "P4/mbm", "share_of_atoms": 0.083, "formation_energy_eV_per_atom": -0.786, "structure_is_from": "the Materials Project"}], "energy_above_that_mixture_meV_per_atom": -15}, "structure": {"cell": {"a": 14.296}, "sites": [["Y", "24e", 0.3006, 0, 0], ["Mg", "4a", 0, 0, 0], ["Mg", "24d", 0, 0.25, 0.25], ["Mg", "32f", 0.1213, 0.1213, 0.1213], ["Mg", "32f", 0.3312, 0.3312, 0.3312], ["Si", "4b", 0.5, 0.5, 0.5]], "relaxed_in": "r²SCAN", "before_relaxation": {"source": "a guess, made by putting other elements into another crystal's structure, and relaxing or resizing it with learned potentials", "space_group": "Fm-3m", "cell": {"a": 14.273}, "sites": [["Y", "24e", 0.3012, 0, 0], ["Mg", "4a", 0, 0, 0], ["Mg", "24d", 0, 0.25, 0.25], ["Mg", "32f", 0.1196, 0.1196, 0.1196], ["Mg", "32f", 0.3295, 0.3295, 0.3295], ["Si", "4b", 0.5, 0.5, 0.5]]}}, "notes_on_the_results": {"notes": ["The relaxed crystal is itself among the listed phases, one built by analogy with a form of Ce₆Mg₂₃Si.", "No lower state came from starting with parallel or opposed spins."]}, "run_times": {"relaxation_and_ground_state": ["The learned potential PET-MAD, first guess at the structure, which DFT may not use (30 atoms): 18 s on 4 vCPUs (AMD EPYC).", "r²SCAN single point, 2 runs (30 atoms): 18 s (4×4×4 k-mesh, light settings) and 33 s (16 k-points, spin-polarised) on 4 vCPUs (Intel Xeon).", "r²SCAN single point, 8 runs: from 6 s to 41 s (both of those: 30 atoms, 4×4×4 k-mesh, spin-polarised, light settings) on 16 vCPUs, summing to 2.9 min.", "r²SCAN relaxation (30 atoms, 4×4×4 k-mesh, 4 steps): 14 s on 16 vCPUs (Intel Xeon).", "r²SCAN single point with band energies (30 atoms, 4×4×4 k-mesh, bands at 32 k-points): 26 s on 16 vCPUs (Intel Xeon).", "Together these used 61 vCPU-minutes."]}}